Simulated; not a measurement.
{"formula": "PtS2", "space_group": "P-3m1", "property": "point defect", "of": {"defect": "interstitial Li"}, "method": {"name": "DD-RSH-CAM supercell at one k-point, with the atoms held where r²SCAN+rVV10 left them after a search in PBEsol, and corrected for its size", "program": "VASP 6.6.1, with our DFT code for the band gap and the permittivities, and pydefect 0.10.1 for the correction", "known_error": "This sort of defect wasn't checked systematically, but donors' levels deeper than 0.1 eV were 0.4 eV from measured ones on average, and anion vacancies' 0.2 eV."}, "notes": ["Charges from +1 to −1 were calculated, in a supercell of 54 atoms whose images lie 10.7 Å apart. There, at one mean-value k-point, away from Γ, VASP relaxed seven defect structures with PBEsol, and then, with r²SCAN+rVV10, the best at each charge that the defect held. A relaxation stops, often at its first step in the second functional, once it is predicted to gain under 4 meV more in the first or 8 meV in the second, and that gain is counted. One that runs out of steps may have up to 50 meV left. The size correction (after Kumagai and Oba) uses a static permittivity of 9.9 to 19.4 by axis.", "This method can miss carriers that trap themselves on low-spin Co in its oxides, so it may miss one on Pt here, and a shallow level may in truth be deep.", "Only the nearest neighbours are listed, so longer bonds may be left out.", "A shallow level's depth isn't the hybrid's own, since the model takes its mass and permittivity from the study in r²SCAN."], "caution": "Some of these results are doubtful; see the notes after them.", "structure": {"cell": {"a": 3.552, "c": 5.127}, "sites": [["Pt", "1a", 0, 0, 0], ["S", "2d", "1/3", "2/3", 0.2391]], "relaxed_in": "r²SCAN+rVV10", "starting_structure": "a measured one from the Crystallography Open Database"}, "values": {"host_band_gap_eV": 1.07, "stable_charges": [1, 0], "transition_levels": [{"charges": "+1/0", "above_valence_band_eV": 1.05, "below_conduction_band_eV": 0.02, "kind": "shallow donor"}]}, "ground_state": {"method": "r²SCAN+rVV10", "program": "our DFT code", "energy_above_hull_meV_per_atom": 0, "magnetic_order": "none"}, "notes_on_the_results": {"notes": ["VASP then ran DD-RSH-CAM on two of the defect's structures and on the perfect cell, with the atoms held. Those are the states that were stable in r²SCAN or might become so, and the hybrid hasn't tested any other charge. The valence-band top is the perfect cell's highest level, moved by r²SCAN's step from its k-point to the true top, and the gap of 1.1 eV is DD-RSH-CAM's by our DFT code. These values leave out spin–orbit coupling, which widens the ground state's gap by 0.05 eV. DD-RSH-CAM's share of exact exchange falls from 100% at short range to 7% at long range, which is the inverse of the crystal's electronic permittivity, and is half way between at 0.4 Å. Where a band edge is made of d levels whose shell isn't full, DD-RSH-CAM's gap can be far too wide: by 1 to 3 eV in the monoxides from MnO to NiO (Liu et al., 2020, J. Phys.: Condens. Matter 32, 015502). In our tests it is 0.7 eV too wide in TiO₂, whose shell is empty, and in LiCoO₂, whose cobalt has no moment, it is 6.5 eV where HSE06 gives 4.2.", "As the Fermi level rises through the gap, the defect's charge goes from +1 to 0. (+1/0) is shallow: no deeper state of its electron was found, and a hydrogen-like model with a calculated band mass of 0.33 free-electron masses binds it by roughly 0.019 eV. No negative state was found to be stable in the gap.", "Counting from the valence-band top, the study from r²SCAN+rVV10's energies, in HSE06's gap of 1.2 eV, has (+1/0) shallow, about 0.019 eV from the conduction-band bottom by a hydrogen-like model.", "At a charge of +1, it has 6 S at 2.49 Å and 2 Pt at 2.67 Å.", "In DD-RSH-CAM some of the charge is in a band at a charge of 0, so that state is left out.", "These further numbers aren't settled. A state at a charge of 0 isn't counted, since some of the charge is in a band. If it is counted, then by DD-RSH-CAM's own states, at +1 and 0, (+1/0) lies 0.10 eV inside the conduction band. The energy of so spread an electron depends on the cell. At its one k-point, the perfect crystal's lowest empty level lies 0.30 eV above the conduction-band bottom, and the electron gains up to 0.13 eV by exchange with itself.", "The remaining notes are on the crystal's structure and ground state.", "At its size, the gap in r²SCAN+rVV10 is typically 20 to 40% too narrow, by our tests, and can be under half the real one."]}, "run_times": {"this_property": ["Our DFT code, r²SCAN DFPT permittivity and Born charges with their ground state (3 atoms, 450 k-points, 576-point k-mesh for the field's response in a reduced basis): 3.8 min on 4 vCPUs (Intel Xeon).", "Our DFT code, RPA@r²SCAN dielectric matrix at one q-point with its ground state (3 atoms, 9 k-points, 503 empty bands, 150 eV screening cutoff): 5 s on 4 vCPUs (Intel Xeon).", "Our DFT code, DD-RSH-CAM single point, 2 runs (3 atoms, 288 k-points): 8 to 10 s each on 16 vCPUs.", "Our DFT code, DD-RSH-CAM's screened stand-in single point with band energies (3 atoms, 288 k-points, bands at 3 k-points): 17 s on 16 vCPUs (Intel Xeon).", "Our DFT code, r²SCAN single point, 2 runs (3 atoms): 2 s (240 k-points) and 7 s (864 k-points) on 4 vCPUs (Intel Xeon).", "Our DFT code, r²SCAN single point with band energies, 4 runs (3 atoms): from 2 s (384 k-points, bands at 4 k-points) to 11 s (450 k-points, bands at 232 k-points) on 4 vCPUs, summing to 23 s.", "Our DFT code, HSE06 single point with band energies (3 atoms, 288 k-points, bands at 3 k-points): 16 s on 16 vCPUs (AMD EPYC).", "Our DFT code, HSE06 single point (3 atoms, 288 k-points): 7 s on 16 vCPUs (AMD EPYC).", "Our DFT code, r²SCAN DFPT Γ-point phonons, permittivity and Born charges with their ground state (3 atoms, 450 k-points, 576-point k-mesh for the field's response in a reduced basis): 79 s on 4 vCPUs (AMD EPYC).", "pydefect, finite-size charge corrections, 8 runs: 2 to 3 s each on 4 vCPUs (Intel Xeon), summing to 18 s.", "Its runs, timed or not, include those on the perfect crystal, and the semilocal search for the defect's structures."]}}